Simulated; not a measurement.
{"formula": "Sr2Pt3AuGa4", "space_group": "P-4m2", "property": "surface energy and work function", "of": {"face": "(0 0 1)", "terminations": ["half a plane of Sr, with Pt at 1.27 Å beneath it as cut", "half a plane of Sr, with Ga at 1.23 Å beneath it as cut"]}, "method": {"name": "r²SCAN on a slab", "program": "dft", "known_error": "In our r²SCAN tests, work functions were 0.2 eV too low on average and up to 0.7 (37 faces of 16 crystals), and five elements' mean surface energies within 21% of measurement; compounds' are untested."}, "notes": ["The surface stress is rough: in our test on one face of a metal, it went from 0.8 to 1.9 N/m with the mesh and the thickness.", "The cut leaves half of one plane on each side, and a face that ends in a whole plane can have very different values.", "The cut breaks 20.0 Sr–Ga (3.38 to 3.40 Å), 15.0 Sr–Pt (3.37 to 3.41 Å), 5.0 Pt–Ga (2.51 Å) and 5.0 Sr–Au (3.37 Å) bonds per nm², for the two new faces together.", "The slab's two sides differ, so its energy and stress are their means, and any pair of numbers is in the order of the terminations.", "The slab is bare and stoichiometric. A learned potential (PET-OMat) chose its cut and starting positions, from which r²SCAN relaxed it, with its middle held. A reconstruction may have been missed, and no other thickness was tried.", "The values leave out spin–orbit coupling."], "structure": {"cell": {"a": 4.476, "c": 10.086}, "sites": [["Sr", "2g", 0, 0.5, 0.2494], ["Pt", "1a", 0, 0, 0], ["Pt", "2g", 0, 0.5, 0.6243], ["Au", "1b", 0.5, 0.5, 0], ["Ga", "1c", 0.5, 0.5, 0.5], ["Ga", "1d", 0, 0, 0.5], ["Ga", "2g", 0, 0.5, 0.8729]], "relaxed_in": "r²SCAN", "starting_structure": "a calculated one from the Alexandria database", "slab": {"atoms": 40, "thickness_A": 20.2, "surface_cell": {"a": 6.33, "b": 6.33, "gamma": 90.0}}}, "values": {"mean_surface_energy_J_per_m2": 1.1, "work_function_eV": [2.35, 2.16], "mean_tensile_surface_stress_averaged_over_directions_N_per_m": 0.6, "outer_atoms_move_out_from_slab_middle_A": [{"Sr": -0.21}, {"Sr": -0.27}]}, "ground_state": {"method": "r²SCAN", "program": "dft", "energy_above_hull_meV_per_atom": 8, "magnetic_order": "none"}, "notes_on_the_results": {"notes": ["Another cut of this face gives 1.03 J/m², as the mean of its two sides."]}, "run_times": {"this_property": ["The learned potential PET-OMat, first guess at the structure, which DFT may not use (10 atoms): 8 s on 4 vCPUs (AMD EPYC).", "The learned potential PET-OMat, screening and relaxations of candidate slabs, 3 runs (at most 112 atoms): from 24 s (1 face) to 3.8 min (13 faces) on 16 vCPUs, summing to 5.2 min.", "r²SCAN relaxation in a fixed cell, 4 runs (cell with vacuum): from 43 s (20 atoms, 81 k-points, 4 steps) to 3.3 min (40 atoms, 24 k-points, 5 steps) on 16 vCPUs (Intel Xeon), summing to 6.5 min.", "r²SCAN single point, 8 runs: from 19 s (10 atoms, 1,183 k-points) to 99 s (40 atoms, 45 k-points, cell with vacuum) on 16 vCPUs (Intel Xeon), summing to 8.1 min.", "Together these used 5.3 vCPU-hours.", "These runs were for 4 cuts of its faces together."]}}